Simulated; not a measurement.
{"what": "Modifying a surface, as before an etch: added I, on bare Au(100)", "coverage": "16 I atoms in the cell, which is 11.9 per nm², or 1 for each (1×1) cell of the unreconstructed face", "series": "The coverage changes, through 1, 4, 8, 12 and 16 in the cell.", "method": "Plane-wave PAW DFT in our DFT code, with a smooth cutoff centred on 570 eV, a Γ-centred 3×3 mesh, a dipole correction, and Gaussian smearing of 0.2 eV, extrapolated to zero. Slabs and gases were relaxed in r²SCAN+rVV10. RPBE and rev-vdW-DF2 are single points on the r²SCAN+rVV10 structures and lattice, and of those only rev-vdW-DF2 has dispersion. The cell keeps the untreated lattice, so a modified layer can be strained. Energies have no zero-point, thermal or spin–orbit terms, and none is a barrier. Each slab's energy had a search for lower electronic states, spin-polarised ones included. Each gas is the lowest of a few shapes, in each functional's own lowest spin, which needn't be the measured ground state.", "starting_surface": "Au₈₀, over 134.5 Å². The slab was cut from the bulk crystal, with 5 atomic layers. The lowest 2 are held at the bulk's places. It lacks any reconstruction that needs a larger cell or another number of atoms, which the real clean face can have.", "search": "Basin hopping with short anneals, on the learned potentials PET-MAD-XS and PET-MAD-S (1.6), which have no spin, tried 33,414 structures, with the added atoms on the surface, in its bonds and beneath it. From the lowest, 400 more were tried on another learned potential. In at least one round the lowest there didn't count, as part of its layer had come off or stood too high. The lowest structures on like materials, at a lower coverage (repeated at other sites) and with other added elements were also tried here, first on a learned potential. The surface's own atoms could move, but none was added or lost. A structure didn't count if a molecule had come off, if two like added atoms had bonded, if one lay among the held atoms, or if it stood over 6 Å above the starting top. DFT calculated 19 of them and relaxed 7, with PET-MAD-S choosing the optimiser's steps. DFT ranked them without spin, apart from the few that had a search for lower states. The lowest in this cell needn't be the real surface's form, nor one that it can reach.", "known_errors": "This kind's check against measurements passed for structures, and missed for energies and levels. In r²SCAN+rVV10, 25 bond lengths of adatoms on metals, Si and Ge were off by a mean 1.3% (0.03 Å), and the commonest site was right in all 30 layers, though for I on Ni(100) the lowest structure was a rebuilt one, and not the measured overlayer. It overbound H, O, Cl and I on metals by a mean 12% of the bond to the free atom (0.41 eV in 14 cases, against a mark of 8%), and by 28% in the four with a halogen. On those 14, rev-vdW-DF2 erred by 12% and RPBE by 5%. They take the lowest calculated coverage, which can be below the measured one. In r²SCAN+rVV10, eight changes of a work function, ionisation energy or electron affinity were off by a mean 38% (0.51 eV, against a mark of 25%), and 11 of 12 measured signs were right. The largest error was 87% (2.6 eV), for O on diamond, where the search found a rebuilt layer that the real surface needn't have. Against nine measured enthalpies of reactions among main-group gases, the bare electronic energies were off by a mean 2% (0.16 eV) in r²SCAN+rVV10, 8% in RPBE, 5% in rev-vdW-DF2 and 2% in HSE06. Against four of tungsten's fluorides, which also lack spin–orbit coupling, r²SCAN+rVV10 overbound by a mean 7% (0.9 eV). Removal energies haven't been checked against measurements, and aren't etch rates. They can jump by several eV between coverages, with how well the hole heals. Of about 1,600 whose remaining atoms another calculation also reached, a fifth were over 10% lower with the rest in its lowest known form. RPBE's removal energies can be far below the others'. In one test each on Si, TiN and HfO₂, relaxing the slabs in RPBE at its own volume raised them by 1, 5 and 19% (up to 0.65 eV), which closed under a fifth of that difference. A second search, twice as hard and from another seed, ended over 0.05 eV a cell above or below the first in 3 of 78 plain overlayers, and in 33 of 76 rebuilt layers. Those 33 differed by a median 3% of the mean reaction energy (0.04 eV), and four by over 10%. On the same structures and one k-point, VASP differed from our DFT code by a mean 0.7% in both 173 reaction energies (0.01 eV) and 100 removal energies (0.03 eV). Lower structures can still have been missed. A rebuilt layer's shift of levels depends on the structure that its search ended in, which all the methods share. In 76 such layers a second search moved it by a mean 22% (0.24 eV) in r²SCAN+rVV10, and by up to 2 eV, with a change of sign. It moved 78 plain overlayers' shifts by a mean 4%, and seven of those by 0.05 to 0.5 eV.", "lowest_structure_in_r²SCAN+rVV10": "Back bonds broken in the cell: 31. Added atoms that lie beneath a neighbour: 1. Atoms other than H, N, O, S and halogens that lie over 1.2 Å from the starting places that they best match: 4 Au (up to 7.1 Å; 4 lifted by over 1.5 Å, and at most 5.3).", "reaction_energies_eV (negative is downhill)": [{"reaction": "1/2 I₂(g) → I(surface)", "mean_from_the_starting_surface": {"r²SCAN+rVV10": -0.87, "RPBE": -0.33, "rev-vdW-DF2": -0.75}, "methods_on_its_sign": "they agree", "mean_from_12_to_16_in_the_cell": {"r²SCAN+rVV10": -0.49, "RPBE": -0.28, "rev-vdW-DF2": -0.47}}, {"reaction": "I(g) → I(surface)", "mean_from_the_starting_surface": {"r²SCAN+rVV10": -1.91, "RPBE": -1.32, "rev-vdW-DF2": -1.87}, "methods_on_its_sign": "they agree"}, {"reaction": "HI(g) → I(surface) + 1/2 H₂(g)", "mean_from_the_starting_surface": {"r²SCAN+rVV10": -0.82, "RPBE": -0.29, "rev-vdW-DF2": -0.74}, "methods_on_its_sign": "they agree"}], "taking_off_an_atom": {"about": "The energy to take one atom of the surface into the gas, alone or with ligands from within 5 Å. PET-MAD-S ranked up to 12 unlike atoms that have enough within that reach, mostly with only their own and the nearest others, and DFT relaxed what the easiest of those left behind. That had no further search, so each value is an upper bound on its reaction's energy in this cell. A lone atom was taken from a modified site. Bonds and moves are net changes, since a like atom can drop into the hole. Only these products were tried.", "from_this_surface": [{"leaves_as": "AuI(g)", "its_unpaired_electrons_in_r²SCAN+rVV10": 0, "energy_eV": {"r²SCAN+rVV10": 2.73, "RPBE": 1.26, "rev-vdW-DF2": 2.4}, "methods_on_the_sign": "they agree", "bonds_cut": {"Au–I": 3}, "its_ligands": "It had 1 of its 1 ligand already.", "atoms_tried": 4, "largest_move_of_the_rest_Å": 0.46}, {"leaves_as": "AuI₃(g)", "its_unpaired_electrons_in_r²SCAN+rVV10": 0, "energy_eV": {"r²SCAN+rVV10": 2.41, "RPBE": 0.58, "rev-vdW-DF2": 2.16}, "methods_on_the_sign": "they agree", "bonds_cut": {"Au–I": 3}, "net_bonds_gained_by_the_rest": {"Au–I": -1}, "its_ligands": "It had 3 of its 3 ligands already.", "atoms_tried": 4, "largest_move_of_the_rest_Å": 6.48}], "from_the_starting_surface": [{"leaves_as": "Au(g)", "its_unpaired_electrons_in_r²SCAN+rVV10": 1, "energy_eV": {"r²SCAN+rVV10": 4.23, "RPBE": 2.85, "rev-vdW-DF2": 3.81}, "methods_on_the_sign": "they agree", "bonds_cut": {"Au–Au": 8}, "atoms_tried": 1, "largest_move_of_the_rest_Å": 0.12}]}, "the_modified_layer": {"about": "All in r²SCAN+rVV10, as means over each group. For the surface's own atoms, two numbers are the values before and after the modification. Bonds are judged by distance. A back bond joins two of the starting surface's atoms, other than H and terminal groups, and counts as broken once it's 25% longer or another atom has gone into it. ICOHP (more negative for a stronger covalent bond, and not a bond energy) and the bond order ICOBI come from our DFT code's own, still provisional projection, and compare only between bonds of the same elements. Bader's charges are left out where their basins are in doubt. Löwdin's depend on the projection, and show only trends.", "added_atoms": [{"atoms": "12 I, bonded to 2 Au", "height_over_those_Å": 1.0, "Bader_charge_e": -0.07, "Löwdin_charge_e": -0.19, "I–Au": {"length_Å": 2.729, "range_Å": [2.59, 2.85], "ICOHP_eV": -1.65, "ICOBI": 0.32}}, {"atoms": "2 I, bonded to 1 Au", "height_over_those_Å": 0.04, "Bader_charge_e": -0.19, "Löwdin_charge_e": -0.28, "I–Au": {"length_Å": 2.686, "ICOHP_eV": -1.95, "ICOBI": 0.39}}, {"atoms": "1 I, bonded to 3 Au", "height_over_those_Å": 1.73, "Bader_charge_e": -0.09, "Löwdin_charge_e": -0.25, "I–Au": {"length_Å": 2.897, "range_Å": [2.78, 3.11], "ICOHP_eV": -1.04, "ICOBI": 0.2}}, {"atoms": "1 I, bonded to 5 Au, with at least one of those over 0.6 Å above it", "height_over_those_Å": 1.05, "Bader_charge_e": -0.07, "Löwdin_charge_e": -0.23, "I–Au": {"length_Å": 3.034, "range_Å": [2.87, 3.24], "ICOHP_eV": -0.67, "ICOBI": 0.13}}], "lowest_and_highest_added_atom_over_the_starting_top_Å": [1.51, 5.62], "mean_distance_to_the_nearest_like_added_atom_Å": {"I": 3.86}, "the_surface's_atoms": [{"atoms": "5 Au, bonded to 1 I of the added atoms", "rise_Å": -0.07, "Bader_charge_e": [-0.04, 0.04], "change_of_Löwdin_charge_e": 0.18, "back_bonds_an_atom": {"before": 8.0, "kept": 6.8, "broken": 1.2}, "kept_back_bonds": {"to": "Au", "length_Å": [2.89, 2.877], "ICOHP_eV": [-0.69, -0.7], "ICOBI": [0.111, 0.11]}}, {"atoms": "7 Au, bonded to 2 I of the added atoms", "rise_Å": -0.04, "Bader_charge_e": [-0.05, 0.04], "change_of_Löwdin_charge_e": 0.22, "back_bonds_an_atom": {"before": 8.0, "kept": 6.9, "broken": 1.1}, "kept_back_bonds": {"to": "Au", "length_Å": [2.89, 2.892], "ICOHP_eV": [-0.69, -0.68], "ICOBI": [0.111, 0.106]}}, {"atoms": "1 lifted Au, bonded to 3 I of the added atoms", "rise_Å": 5.29, "Bader_charge_e": [-0.04, 0.06], "change_of_Löwdin_charge_e": 0.25, "back_bonds_an_atom": {"before": 8.0, "kept": 0.0, "broken": 8.0}}, {"atoms": "3 lifted Au, bonded to 4 I of the added atoms", "rise_Å": 5.09, "Bader_charge_e": [-0.05, 0.15], "change_of_Löwdin_charge_e": 0.47, "back_bonds_an_atom": {"before": 8.0, "kept": 0.0, "broken": 8.0}}], "broken_back_bonds_in_the_cell": 31}, "levels_eV": {"work_function_before_and_after": {"r²SCAN+rVV10": [5.12, 5.54], "RPBE": [4.85, 5.25], "rev-vdW-DF2": [5.31, 5.54]}, "its_change": {"r²SCAN+rVV10": 0.41, "RPBE": 0.4, "rev-vdW-DF2": 0.23}}, "other_structures": {"others_that_r²SCAN+rVV10_relaxed_to_within_0.01_to_0.2_eV_a_cell": 1}, "structure": {"about": "Relaxed in r²SCAN+rVV10, in Cartesian Å, and without its 48 deepest atoms.", "cell": [[11.597, 0.0, 0.0], [0.0, 11.597, 0.0], [0.0, 0.0, 28.0]], "added": ["I 11.08 7.79 15.80", "I 0.62 2.76 15.46", "I 6.03 2.23 15.42", "I 3.61 5.30 15.37", "I 8.12 5.25 15.32", "I 8.51 10.70 15.22", "I 5.70 8.30 15.22", "I 3.22 11.46 15.12", "I 0.04 10.29 12.42", "I 9.44 2.58 12.37", "I 0.20 5.91 12.29", "I 5.73 4.64 12.24", "I 6.17 0.36 11.83", "I 3.69 8.11 11.80", "I 7.98 7.91 11.75", "I 2.10 2.06 11.69"], "others": ["Au 0.05 5.28 15.47", "Au 8.43 7.92 15.32", "Au 3.31 2.64 15.30", "Au 5.86 11.06 15.19", "Au 10.11 4.34 10.23", "Au 1.45 4.27 10.17", "Au 10.10 10.17 10.16", "Au 10.13 7.25 10.16", "Au 1.59 7.24 10.16", "Au 1.52 10.22 10.12", "Au 10.17 1.37 10.11", "Au 4.36 10.11 10.11", "Au 7.33 4.38 10.11", "Au 7.28 10.08 10.10", "Au 4.27 1.42 10.08", "Au 4.26 4.40 10.04", "Au 0.02 5.80 8.23", "Au 8.69 2.90 8.18", "Au 5.80 11.58 8.17", "Au 5.84 2.86 8.16", "Au 11.59 0.03 8.15", "Au 8.66 0.02 8.15", "Au 8.68 8.68 8.14", "Au 0.01 8.69 8.14", "Au 5.82 5.81 8.14", "Au 11.60 2.88 8.14", "Au 8.69 5.80 8.14", "Au 5.81 8.62 8.14", "Au 2.92 8.70 8.13", "Au 2.88 2.90 8.12", "Au 2.85 0.01 8.10", "Au 2.93 5.83 8.10"]}, "run_times": ["r²SCAN+rVV10 relaxation of the starting surface in our DFT code, with other functionals' single points (80 atoms): 1,830 s on 16 vCPUs (AMD EPYC).", "r²SCAN+rVV10 relaxations of a gas in our DFT code, with other functionals' single points, 7 runs (1 to 4 atoms): 29 to 3,078 s each on 8 vCPUs (AMD EPYC, Intel Xeon).", "relaxations with the treatment undone, on the learned potential PET-MAD-S (1.6): 16 s on 32 vCPUs (AMD EPYC).", "r²SCAN+rVV10 relaxations of the surfaces that products leave behind, in our DFT code, with other functionals' single points, 2 runs (79 to 94 atoms): 999 to 4,090 s each on 32 vCPUs (AMD EPYC).", "basin hopping on the learned potentials PET-MAD-XS and PET-MAD-S (1.6), 2 runs (96 atoms): 2,532 to 2,944 s each on 16 vCPUs (AMD EPYC).", "random changes to structures, with no calculation, 2 runs: 6 s each on 4 vCPUs (AMD EPYC).", "relaxations with a learned potential, and not DFT, 7 runs (96 atoms): 1 to 16 s each on one shared H100.", "r²SCAN+rVV10 relaxations of a coverage's candidates in our DFT code, with other functionals' single points (96 atoms): 10,498 s on 32 vCPUs (AMD EPYC 9755)."]}